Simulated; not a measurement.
{"step": "Si2H6* → SiH3SiH2* + H*", "covered_by": "PF3*, 3 in the cell, or 2.6 a nm²", "face": "NiSi(111)", "about": "Part of a network of reactions for the thermal atomic layer deposition of NiSi on itself. The slab was cut from the crystal at rev-vdW-DF2's lattice (a = 5.156, b = 3.364, c = 5.600 Å), and is 8.2 Å thick, with its lowest 57% of atoms held and Ni and Si outermost. In rev-vdW-DF2 it had the lowest surface energy, by only 1 to 3%, of 39 endings of 9 low-index faces that aren't polar, each in its smallest cell, at chemical potentials midway between those of the film's equilibria with its two neighbouring solids. In rev-vdW-DF2's tests of this slab with Cl, CO and an adatom, a finer k-mesh than the energies' moved an energy of adsorption by up to 0.01 eV (0.8%), a wider cell (where the site was the same) by 0.009 eV (0.7%), and more held layers by 0.03 eV (2.3%), where the percentages are of those energies' mean size.", "method": "Plane-wave PAW DFT in our DFT code. rev-vdW-DF2 made the structures and vibrations, from starts that learned potentials proposed, and r²SCAN+rVV10, optB88-vdW and RPBE are single points on those structures. optB88-vdW is close kin to rev-vdW-DF2, so their agreement shows little. RPBE has no dispersion, so it binds large fragments too weakly, to the slab and to each other. A star marks what is adsorbed. Energies are electronic, with no zero-point energy unless they say so. PET-MAD ran with D3 dispersion. The slab is Ni42Si48, with its lowest 51 atoms held, in a cell of 1.16 nm² by 25 Å, with a dipole correction. Its k-mesh is 2×2 shifted for structures and 3×3 shifted for energies, which are extrapolated from a Gaussian smearing of 0.2 eV. Each energy had a search for lower electronic states. rev-vdW-DF2's also tested for a magnet, and the other methods have spin only where it found one. In a bond or a structure the slab's atoms are marked (s) and the layer's (l), and z is from the slab's highest atom under the layer alone. Atoms count as bonded within 1.22 times the sum of their covalent radii plus 0.1 Å, and hollows of different stacking aren't told apart. Wavenumbers are with the slab held still, so by the reduced mass the stretch of a bond to one of its atoms is too low, by up to about half where that atom is much the lighter. The layer is held still too, so the stretch of a heavy atom's bond to one of its light atoms can be several times too low. The layer's copies are spectators, and whatever the equation names is added to them. Every structure has that same count, which stay whole on the slab but are arranged anew, and its energy is taken against the layer alone, as its own search arranged it, which needn't be the lowest way. What is added can squeeze the spectators into the rest of a small cell, which can cost more than on a wide face at this coverage. Only a metal atom that is added, bare or in a complex, may bond to spectators, and not if one of its ligands is their like. Any other bond to one counts as another species, and so as another step. Whether such a layer would form, or last at a process's temperature, isn't tested here. Each reactant and product is at its lowest found, in a cell of its own with the whole layer. But Si2H6* was sought by landing the free molecule, so a lower form may lie behind a barrier. A path may pass through such a form, and the values still count from the given one.", "the_layer_alone_in_rev-vdW-DF2": {"copies_by_their_bonds": {"P to 1 Ni": 3}}, "search": "The learned potential PET-MAD began 18 scans and 40 guesses with the bonds half made, tried tops in 80 further arrangements of the spectators, and refined the lowest. DFT tried 3 of its lowest paths, and a lower one may exist. Moves between sites, of the spectators too, are taken to be faster than the step.", "known_errors": ["Against 15 barriers of small molecules on Ru, Rh, Ir and NiAl, derived from measurements (three are those of functionals that match molecular beams, one of them RPBE), the mean absolute error was 0.41 eV (46% of the mean size) in rev-vdW-DF2, 0.50 (55%) in r²SCAN+rVV10, 0.35 (39%) in optB88-vdW and 0.16 (18%) in RPBE. On average rev-vdW-DF2 put the 7 from the gas 0.56 eV (77%) too low, the 5 splittings on the surface 0.29 eV (31%) too low and the 3 recombinations 0.28 eV (22%) too high. In rev-vdW-DF2, 29 differences between them of over 0.2 eV (0.87 on average) were 58% off, and 86% had the right sign. So rev-vdW-DF2 missed our pass mark (0.2 eV and 25%, with differences under 50% off and 85% right in sign). RPBE met it. Trends between faces are barely tested. No measured case had a halogen, a precursor or a large ligand, or was on Mo or a silicide.", "That check is of clean faces. Among spectators only two values were checked, water's binding among O on Ru and CO's barrier to burning among O on Rh (with 0.44 of a layer, against the measured 0.5), and the mean absolute error was 0.18 eV (20% of the mean size) in rev-vdW-DF2, 0.33 (37%) in r²SCAN+rVV10, 0.18 (21%) in optB88-vdW and 0.27 (30%) in RPBE. These are too few for a pass.", "A lower arrangement may exist. A fragment that is no step's reactant has seldom had such a start.", "Of 161 random states and tops on covered faces, a search twice as long from another seed found one lower by over 0.1 eV for 29 (18%), by 1.12 eV at most, and only a higher one for 25. It found one for 1 of the 2 that had none.", "In 14 random cases with no spin in the narrower cells, VASP's r²SCAN+rVV10 gave the saddles' heights over their two ends within 0.008 eV of this program's on average (1.0% of their mean size), and 0.04 eV at worst."], "outcome": "The top is a saddle that was converged on DFT's forces, with a negative curvature along its mode. DFT relaxations from its two sides gave the structures before and after it. Those could stop at 0.05 eV/Å, so either may be a shelf and no true minimum.", "top_above_the_reactants_eV": {"covered": {"r²SCAN+rVV10": 0.2, "optB88-vdW": 0.59, "RPBE": 0.84}, "clean": {"rev-vdW-DF2": -0.01, "r²SCAN+rVV10": -0.08, "optB88-vdW": -0.05, "RPBE": -0.1}}, "top_above_the_free_molecule_eV": {"covered": {"r²SCAN+rVV10": -0.22, "optB88-vdW": 0.08, "RPBE": 1.19, "signs": "differ"}, "clean": {"rev-vdW-DF2": -0.46, "r²SCAN+rVV10": -0.67, "optB88-vdW": -0.36, "RPBE": 0.28}}, "top_above_the_products_eV": {"covered": {"rev-vdW-DF2": 1.66, "r²SCAN+rVV10": 1.73, "optB88-vdW": 1.81, "RPBE": 1.78, "range": "0.15 eV, 9% of their mean size (0.15 eV without RPBE)"}, "clean": {"rev-vdW-DF2": 1.24, "r²SCAN+rVV10": 1.26, "optB88-vdW": 1.4, "RPBE": 1.31}}, "reaction_energy_eV": {"covered": {"rev-vdW-DF2": -1.25, "r²SCAN+rVV10": -1.53, "optB88-vdW": -1.22, "RPBE": -0.94, "range": "0.59 eV, 48% of their mean size (0.31 eV without RPBE)", "signs": "agree"}, "clean": {"rev-vdW-DF2": -1.25, "r²SCAN+rVV10": -1.34, "optB88-vdW": -1.45, "RPBE": -1.41}}, "rise_of_the_top_from_the_clean_face_eV": {"r²SCAN+rVV10": 0.46, "optB88-vdW": 0.44, "RPBE": 0.91, "signs": "agree"}, "rates": {"about": "By transition-state theory, at kT/h over the highest in free energy of the top and the two sides, with no tunnelling, diffusion or count of equivalent paths. Where two fragments meet, a constant is per site, and is to be multiplied by both coverages. The adsorbate's atoms vibrate harmonically on a rigid slab, with imaginary modes and those under 50 cm⁻¹ raised to that, which understates the entropy of what is loosely bound. They leave out the layer's own vibrations and the entropy of its arrangements.", "°C": [200, 300, 400], "forward": {"rev-vdW-DF2_zero_point_change_to_the_top_eV": -0.08, "rev-vdW-DF2_prefactor_over_the_top_at_300_°C_per_s": "6.1e+11", "log10_rate_constant_per_s": {"rev-vdW-DF2": [8.3, 8.9, 9.4], "r²SCAN+rVV10": [10.5, 10.8, 10.9], "optB88-vdW": [6.4, 7.4, 8.0], "RPBE": [3.7, 5.2, 6.2], "range": [6.8, 5.6, 4.7], "range_without_RPBE": [4.1, 3.4, 2.9]}}, "backward": {"rev-vdW-DF2_zero_point_change_to_the_top_eV": -0.1, "rev-vdW-DF2_prefactor_over_the_top_at_300_°C_per_s": "1.1e+13", "log10_rate_constant_per_s": {"rev-vdW-DF2": [-3.7, -0.7, 1.4], "r²SCAN+rVV10": [-4.4, -1.3, 0.9], "optB88-vdW": [-5.2, -2.0, 0.3], "RPBE": [-4.9, -1.7, 0.5], "range": [1.5, 1.3, 1.1], "range_without_RPBE": [1.5, 1.3, 1.1]}}, "from_the_gas": {"about": "Of an ideal gas that is trapped at every collision, and then either leaves or takes this step, on 15 sites a nm². It assumes a free way to where the path begins, which may be a ready hole in the layer, so the real chance may be orders of magnitude lower.", "collisions_per_site_and_s_at_10_Pa": [10000.0, 9300.0, 8600.0], "log10_chance_per_collision_if_the_way_in_is_free": {"rev-vdW-DF2": [-3.5, -3.4, -3.3], "r²SCAN+rVV10": [-1.0, -1.4, -1.6], "optB88-vdW": [-4.2, -4.0, -3.8], "RPBE": [-16.0, -13.7, -12.1], "range": [15.0, 12.3, 10.5], "range_without_RPBE": [3.2, 2.6, 2.2]}}}, "in_rev-vdW-DF2": {"apart": {"Si2H6*": "no bond to the slab", "H*": "H to 1 Si", "SiH3SiH2*": "Si to 1 Si"}, "along_the_path": {"before": {"eV_against_the_top_on_the_structures_mesh": -0.01, "parting_Si5–H6_Å": 1.75, "bonded": "Si to 1 Ni and 1 Si; H to 1 Ni; H to 1 Si"}, "top": {"eV_against_the_top_on_the_structures_mesh": 0.0, "parting_Si5–H6_Å": 1.95, "bonded": "Si to 1 Ni and 1 Si; H to 1 Ni; H to 1 Si"}, "after": {"eV_against_the_top_on_the_structures_mesh": -0.12, "parting_Si5–H6_Å": 2.67, "bonded": "Si to 1 Ni and 1 Si; H to 1 Ni and 1 Si; H to 1 Si"}}, "at_the_top": {"bonds_to_the_slab_Å": {"Si5–Ni(s)": [2.28], "Si5–Si(s)": [2.51], "H6–Ni(s)": [1.52], "H7–Si(s)": [1.74]}, "own_bonds_Å": {"Si1–H2": 1.49, "Si1–H3": 1.49, "Si1–H4": 1.49, "Si1–Si5": 2.36, "Si5–H7": 1.68, "Si5–H8": 1.5}, "bader_charge_e": -0.08, "bader_charges_e": {"Si1": 2.14, "H2": -0.62, "H3": -0.63, "H4": -0.63, "Si5": 1.15, "H6": -0.2, "H7": -0.66, "H8": -0.62}, "work_function_eV": {"the_layer_alone": 5.04, "with_it": 4.8}, "wavenumbers_cm-1": "343i 55 64 106 117 174 253 412 428 470 494 530 696 703 825 894 900 1042 1373 1740 2118 2142 2159 2205", "to_the_nearest_spectators_Å": ["H3–F(l) 2.54", "H6–P(l) 3.07", "Si1–F(l) 4.21"], "structure_Å": "Si1 0.00 0.00 3.28; H2 0.12 -1.45 2.93; H3 -1.37 0.49 2.97; H4 0.30 0.21 4.73; Si5 1.63 1.12 2.00; H6 2.91 -0.11 1.21; H7 0.92 2.58 1.55; H8 2.71 1.78 2.81; Ni(s) 2.19 0.32 -0.06; Si(s) 1.57 2.55 -0.06; F(l) -3.42 1.97 2.77; P(l) 4.19 -2.89 1.54; F(l) -2.53 -3.24 2.41"}}, "notes": ["Si2H6* is bound differently on the clean face (Si to 2 Ni and 1 Si; H to 1 Ni (×2)), so the two faces' values are of unlike states.", "The clean face's top is no saddle.", "Where a top lies below the reactants or the products, the barrier is only the rise to the higher of those.", "In RPBE the reactant lies above the free molecule at this structure, so barriers and rates from that state mean little there."], "doubts": ["The barrier to getting through the layer from the gas has no estimate here, and may be what limits this step.", "Some of these results are doubtful; see the notes after them."], "notes_on_the_results": {"doubts": ["In rev-vdW-DF2 3 of 5 starts of Si2H6* on the clean face didn't stay as they were. The lowest of those became SiH3SiH2* + H*, 0.91 eV below the given state, which may be short-lived."]}, "run_times": ["a search for a fragment's layers with the learned potential PET-MAD (126 atoms): 3,081 s on 16 vCPUs (AMD EPYC).", "anneals by molecular dynamics, and relaxations with a learned potential, and not DFT (102 atoms): 28 s on one shared H100.", "relaxations with a learned potential, and not DFT (102 atoms): 2 s on one shared H100.", "rev-vdW-DF2 relaxation of a slab in our DFT code, 5 runs (102 atoms): 90 to 199 s each on 16 vCPUs (AMD EPYC, Intel Xeon).", "rev-vdW-DF2 single point on a slab in our DFT code, with a search for lower electronic states, 3 runs (102 to 110 atoms): 101 to 763 s each on 16 vCPUs (AMD EPYC, Intel Xeon).", "a search for a fragment's poses with the learned potential PET-MAD (98 atoms): 560 s on 16 vCPUs (AMD EPYC).", "a search for a step's saddles with the learned potential PET-MAD, 2 runs (98 to 110 atoms): 1,017 to 3,649 s each on 16 vCPUs (AMD EPYC, Intel Xeon).", "a search for a fragment's poses among spectators with the learned potential PET-MAD (110 atoms): 1,444 s on 16 vCPUs (Intel Xeon).", "rev-vdW-DF2 search for a saddle and its ends in our DFT code, with the learned potential PET-MAD choosing the steps (110 atoms): 821 s on 16 vCPUs (AMD EPYC).", "r²SCAN+rVV10 single point on a slab in our DFT code, with a search for lower electronic states, 2 runs (102 to 110 atoms): 225 to 571 s each on 16 vCPUs (AMD EPYC, Intel Xeon).", "optB88-vdW single point on a slab in our DFT code, with a search for lower electronic states, 2 runs (102 to 110 atoms): 63 to 204 s each on 16 vCPUs (AMD EPYC, Intel Xeon).", "RPBE single point on a slab in our DFT code, with a search for lower electronic states, 2 runs (102 to 110 atoms): 51 to 115 s each on 16 vCPUs (AMD EPYC, Intel Xeon).", "rev-vdW-DF2 force constants of an adsorbate by finite differences in our DFT code, 2 runs (110 atoms): 331 to 443 s each on 16 vCPUs (AMD EPYC, Intel Xeon)."]}